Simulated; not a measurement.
{"reaction": "SnMe3(NEt2) → SnMe3(NHEt) + C2H4", "what": "Loss of an alkene from NEt2 in (diethylamido)trimethyltin, in the gas", "ligands": {"Me": "methyl", "NEt2": "diethylamido", "NHEt": "ethylamido"}, "about": "Each species is calculated as one uncharged molecule in vacuum, in its lowest form found, whatever its form in a real solid, liquid or vapour. Molecules are chosen to fill series, and some have never been made.", "series": ["Loss of an alkene from NEt2 in MMe3(NEt2), in the gas", "Loss of an alkene from X in SnMe3X, in the gas", "Loss of an alkene from NEt2 in Sn(NEt2)Z3, in the gas"], "method": {"program": "The DFT code, in Gaussian basis sets, with all electrons and scalar relativity (X2C).", "structures": "Shapes, conformers and spins were searched with the learned potential OrbMol-v2. The lowest few of each spin were then relaxed in PBE0-D3(BJ), which also gave the harmonic vibrations. That used x2c-TZVPPall on C and H, and the energies' basis on other atoms.", "energies": "Single points on those structures, each with a search for lower electronic states, in x2c-TZVPPall (quadruple zeta from K on) with added diffuse functions, and with no counterpoise correction. Open shells are unrestricted, and so is a singlet where that lowers it. Each species has the spin that is lowest in ωB97M-V, which is the main method. ωB97M(2) is a double hybrid.", "CCSD(T)": "On restricted Hartree–Fock orbitals, in x2c-TZVPPall, plus MP2's change on going to x2c-QZVPPall with added diffuse functions. Hf to Hg instead have cc-pwCVTZ-PP and cc-pwCVQZ-PP, with core potentials. The valence is correlated, with any shells just under it, and the rest is frozen. It isn't extrapolated to a complete basis.", "thermal_terms": "An ideal gas at 1 bar, of rigid rotors with PBE0-D3(BJ)'s unscaled harmonic vibrations. The entropy of modes under about 100 cm⁻¹ is damped by Grimme's formula. Only one conformer counts, so entropies and free energies of floppy molecules are rough. All the methods share these terms, and the spin–orbit shift.", "charges_and_bond_orders": "Intrinsic charges and spin populations come from the DFT code's own form of intrinsic atomic orbitals, and bond orders are Wiberg–Mayer indices in similar orbitals.", "spin_orbit_coupling": "Its shift is that of self-consistent two-component PBE0, in a triple-zeta basis with spin–orbit core potentials on heavy atoms. A light degenerate radical has its first-order lowering instead, and a free F, Cl or Br atom has its hydride's shift plus that lowering (an atom's from the DFT code's built-in PBE atom)."}, "check_against_measurements": "This kind of step is unchecked, as the check had no such case. On 16 measured enthalpies of reductive elimination (of H2, CH4, SiH4 or a halogen, mostly from groups 13 and 14), ωB97M-V is off by a mean of 11 kJ/mol (3.7%), and passes the marks that were set beforehand.", "check_of_the_search": "Of 139 random reactions that were searched again, with 2.5 times the effort and other random starts, 0 of 263 species and 2 of 32 saddles came out over 4 kJ/mol lower. The largest fall in a barrier was 41 kJ/mol (13%). The reaction enthalpies moved by a mean of 0.1 kJ/mol (0.04%). That leaves out 1 whose repeat hadn't ended.", "products_less_reactants": {"enthalpy_at_298_K_kJ_per_mol": {"ωB97M-V": 77.0, "PBE0-D3(BJ)": 88.7, "r²SCAN-D4": 80.1, "ωB97M(2)": 78.5, "CCSD(T)": 73.9}, "agreement": "The 5 values agree on its sign. They span 15 kJ/mol, or 19% of ωB97M-V's.", "its_parts_kJ_per_mol": {"ωB97M-V electronic energy": 87.3, "spin–orbit shift": 0.0, "PBE0-D3(BJ) zero-point energy": -14.1, "heating to 298 K": 3.8}, "PBE0-D3(BJ)_entropy_at_298_K_J_per_mol_K": 175, "ωB97M-V_Gibbs_energy_at_1_bar_kJ_per_mol": {"298 K": 25, "500 K": -11, "700 K": -47}, "D3(BJ)_dispersion's_part_of_PBE0's_value_kJ_per_mol": 17.1}, "barrier": {"path": "One step, in the reactant's spin, in which a hydrogen moves from the alkyl group's second carbon to the ligand's donor atom, whose bond to that group breaks. No other mechanism was searched, and one may be faster.", "search": "It's the lowest found in 32 tries with the learned potential OrbMol-v2, refined in PBE0-D3(BJ). Only the potential's own saddle, which lies close by, was followed downhill to both sides.", "check_against_measurements": "This kind of step is unchecked, as the check had no such case. A check on 9 measured activation energies (of β-hydride elimination from alkyls of B, Al and Ga, and of the decay of SiH4, Si2H6 and GeH4) missed its marks, as only 5 gave a saddle in PBE0. With ωB97M-V added for such saddles, 9 of the same cases give one, and ωB97M-V is off by a mean of 10 kJ/mol (6.3%), and most on Si2H6, whose saddle lies under its products. Its changes between like molecules are 83% off, and too few are clear for a verdict.", "from_the_separate_reactants_to_the_saddle_without_tunnelling": {"enthalpy_at_298_K_kJ_per_mol": {"ωB97M-V": 250.6, "PBE0-D3(BJ)": 242.7, "r²SCAN-D4": 238.6, "ωB97M(2)": 251.9, "CCSD(T)": 250.2}, "agreement": "The 5 values agree on its sign. They span 13 kJ/mol, or 5% of ωB97M-V's.", "its_parts_kJ_per_mol": {"ωB97M-V electronic energy": 266.3, "spin–orbit shift": -0.1, "PBE0-D3(BJ) zero-point energy": -15.6, "heating to 298 K": 0.0}, "PBE0-D3(BJ)_entropy_at_298_K_J_per_mol_K": 2, "ωB97M-V_Gibbs_energy_at_1_bar_kJ_per_mol": {"298 K": 250, "500 K": 250, "700 K": 251}, "D3(BJ)_dispersion's_part_of_PBE0's_value_kJ_per_mol": -1.1}, "saddle_in_PBE0-D3(BJ)": {"imaginary_wavenumber_cm⁻¹": 1084, "breaking": [{"bond": "C–H", "length_Å": 1.679, "order": 0.31}, {"bond": "N–C", "length_Å": 1.546, "order": 0.88}], "forming": [{"bond": "N–H", "length_Å": 1.157, "order": 0.55}], "moving_hydrogen's_intrinsic_charge_e": 0.27, "centre's_intrinsic_charge_e": 1.24, "atoms_Å": "Sn 0.000 0.000 0.000; C -1.778 -0.599 -1.033; H -1.975 -1.653 -0.844; H -1.645 -0.454 -2.106; H -2.634 -0.013 -0.701; C 0.049 2.096 0.425; H -0.865 2.402 0.933; H 0.139 2.663 -0.501; H 0.903 2.325 1.061; C 1.768 -0.744 -0.926; H 2.633 -0.488 -0.317; H 1.710 -1.829 -1.004; H 1.883 -0.319 -1.924; C -2.306 -0.512 2.679; C -0.824 -0.376 2.959; N 0.046 -0.917 1.910; C 0.119 -2.461 1.863; C 1.530 -2.684 2.299; H -2.888 -0.154 3.531; H -2.605 0.071 1.805; H -2.582 -1.551 2.497; H -0.566 0.676 3.106; H -0.564 -0.898 3.888; H -0.160 -2.786 0.852; H -0.634 -2.846 2.553; H 2.203 -2.998 1.500; H 1.127 -1.055 2.300; H 1.640 -3.332 3.167"}}, "rates": {"method": "Transition-state theory for this one path, with no tunnelling or recrossing. It's capped where the step or its reverse would outrun the collisions of hard spheres 5 Å across. It's the forward rate alone, in the high-pressure limit, so a small molecule at a reactor's pressure can be far slower, and a surface far faster. The rates aren't checked against measurements, and an error of 10 kJ/mol changes one 8-fold at 300 °C. The methods share their entropies, whose error can be tenfold too, and isn't in the spread.", "200 °C": {"log10_of_the_rate_per_s": {"ωB97M-V": -14.6, "PBE0-D3(BJ)": -13.8, "r²SCAN-D4": -13.3, "ωB97M(2)": -14.8, "CCSD(T)": -14.6}, "spread_across_methods_in_powers_of_ten": 1.5, "in_ωB97M-V": {"set_by": "the saddle", "ΔH_kJ_per_mol": 251, "log10_of_the_prefactor_of_exp(−ΔH/RT)_per_s": 13.0}}, "300 °C": {"log10_of_the_rate_per_s": {"ωB97M-V": -9.7, "PBE0-D3(BJ)": -9.0, "r²SCAN-D4": -8.6, "ωB97M(2)": -9.9, "CCSD(T)": -9.7}, "spread_across_methods_in_powers_of_ten": 1.2, "in_ωB97M-V": {"set_by": "the saddle", "ΔH_kJ_per_mol": 251, "log10_of_the_prefactor_of_exp(−ΔH/RT)_per_s": 13.1}}, "400 °C": {"log10_of_the_rate_per_s": {"ωB97M-V": -6.3, "PBE0-D3(BJ)": -5.7, "r²SCAN-D4": -5.4, "ωB97M(2)": -6.4, "CCSD(T)": -6.3}, "spread_across_methods_in_powers_of_ten": 1.0, "in_ωB97M-V": {"set_by": "the saddle", "ΔH_kJ_per_mol": 251, "log10_of_the_prefactor_of_exp(−ΔH/RT)_per_s": 13.1}}}, "species": [{"species": "SnMe3(NEt2)", "name": "(diethylamido)trimethyltin", "formula": "C7H19NSn", "spin": "singlet", "starts_relaxed": {"by the learned potential": 36, "by DFT, until clearly higher": 3}, "in_PBE0-D3(BJ)": {"bonds_to_the_centre": [{"ligand": "Me", "count": 3, "distances_Å": {"Sn–C": 2.143}, "bond_order": 0.87, "relaxed_force_constant_N_per_m": 214, "ligand's_intrinsic_charge_e": -0.28}, {"ligand": "NEt2", "count": 1, "distances_Å": {"Sn–N": 2.054}, "bond_order": 0.78, "relaxed_force_constant_N_per_m": 245, "ligand's_intrinsic_charge_e": -0.38}], "angles_degrees": {"C–Sn–C": [110, 111], "C–Sn–N": [106, 109, 110]}, "centre's_charge_e": {"intrinsic": 1.25, "Bader": 1.74}, "dipole_moment_D": 0.64, "highest_filled_level_eV": -5.65, "orbital_gap_eV": 5.31, "zero_point_energy_kJ_per_mol": 646.6, "entropy_at_298_K_J_per_mol_K": 523, "strongest_harmonic_infrared_bands_[cm⁻¹,km/mol]": [[775, 134], [1226, 73], [2932, 76], [2986, 127], [3108, 94]], "atoms_Å": "Sn 0.000 0.000 0.000; C -1.849 0.072 -1.082; H -2.292 -0.924 -1.100; H -1.671 0.399 -2.107; H -2.549 0.759 -0.609; C 0.615 1.970 0.609; H -0.123 2.406 1.281; H 0.723 2.620 -0.260; H 1.571 1.916 1.129; C 1.505 -0.955 -1.190; H 2.448 -1.021 -0.647; H 1.185 -1.961 -1.463; H 1.667 -0.382 -2.103; C -2.246 -0.021 2.475; C -0.918 -0.669 2.810; N -0.249 -1.204 1.646; C 0.859 -2.075 1.977; C 2.070 -1.406 2.619; H -2.761 0.291 3.385; H -2.118 0.873 1.859; H -2.889 -0.715 1.931; H -0.306 0.059 3.370; H -1.099 -1.501 3.506; H 1.181 -2.593 1.069; H 0.489 -2.859 2.654; H 2.853 -2.138 2.832; H 2.495 -0.647 1.956; H 1.808 -0.917 3.559"}}, {"species": "SnMe3(NHEt)", "name": "(ethylamido)trimethyltin", "formula": "C5H15NSn", "spin": "singlet", "starts_relaxed": {"by the learned potential": 32, "by DFT, until clearly higher": 3}, "in_PBE0-D3(BJ)": {"bonds_to_the_centre": [{"ligand": "Me", "count": 1, "distances_Å": {"Sn–C": 2.154}, "bond_order": 0.83, "relaxed_force_constant_N_per_m": 204, "ligand's_intrinsic_charge_e": -0.31}, {"ligand": "Me", "count": 2, "distances_Å": {"Sn–C": 2.14}, "bond_order": 0.88, "relaxed_force_constant_N_per_m": 217, "ligand's_intrinsic_charge_e": -0.29}, {"ligand": "NHEt", "count": 1, "distances_Å": {"Sn–N": 2.04}, "bond_order": 0.82, "relaxed_force_constant_N_per_m": 254, "ligand's_intrinsic_charge_e": -0.39}], "angles_degrees": {"C–Sn–C": [110, 111, 113], "C–Sn–N": [104, 105, 113]}, "centre's_charge_e": {"intrinsic": 1.28, "Bader": 1.75}, "dipole_moment_D": 0.79, "highest_filled_level_eV": -6.07, "orbital_gap_eV": 5.69, "zero_point_energy_kJ_per_mol": 498.3, "entropy_at_298_K_J_per_mol_K": 479, "strongest_harmonic_infrared_bands_[cm⁻¹,km/mol]": [[472, 70], [777, 154], [1150, 88], [3003, 67], [3111, 81]], "atoms_Å": "Sn 0.000 0.000 0.000; C -1.938 -0.906 0.253; H -1.942 -1.545 1.137; H -2.190 -1.512 -0.617; H -2.699 -0.134 0.374; C 0.637 0.938 1.815; H -0.080 1.703 2.113; H 1.609 1.406 1.668; H 0.714 0.205 2.618; C 1.397 -1.439 -0.750; H 1.570 -2.224 -0.014; H 1.013 -1.899 -1.661; H 2.343 -0.948 -0.975; C -1.743 1.047 -3.125; C -0.272 1.227 -2.780; N 0.016 1.497 -1.386; H -2.178 0.211 -2.571; H -2.311 1.945 -2.867; H -1.883 0.858 -4.192; H 0.140 2.036 -3.397; H 0.280 0.328 -3.074; H -0.438 2.346 -1.079"}}, {"species": "C2H4", "name": "ethylene", "formula": "C2H4", "smiles": "C=C", "spin": "singlet"}], "run_times": ["search over shapes, conformers and spins, with the learned potential OrbMol-v2, 3 runs (6 to 28 atoms): 14 to 381 s each on 4 vCPUs (AMD EPYC).", "PBE0-D3(BJ) relaxations and vibrations, in the DFT code (28 atoms): 289 s on 16 vCPUs (AMD EPYC).", "single points in four functionals, with PBE0's charges and bond orders, in the DFT code, 2 runs (28 atoms): 131 to 164 s each on 16 vCPUs (AMD EPYC).", "PBE0-D3(BJ) relaxations and vibrations, in the DFT code (22 atoms): 466 s on 8 vCPUs (AMD EPYC).", "single points in four functionals, with PBE0's charges and bond orders, in the DFT code (22 atoms): 160 s on 8 vCPUs (AMD EPYC).", "PBE0-D3(BJ) relaxations and vibrations, in the DFT code (6 atoms): 10 s on 4 vCPUs (AMD EPYC).", "single points in four functionals, with PBE0's charges and bond orders, in the DFT code (6 atoms): 17 s on 4 vCPUs (AMD EPYC).", "PBE0 single points without and with spin–orbit coupling, in the DFT code, 3 runs (22 to 28 atoms): 12 to 31 s each on 8 vCPUs (AMD EPYC).", "CCSD(T) in a triple-zeta basis, and MP2 in a quadruple-zeta one, in the DFT code (28 atoms): 36 s on one H200.", "CCSD(T) in a triple-zeta basis, and MP2 in a quadruple-zeta one, in the DFT code (22 atoms): 244 s on 32 vCPUs (AMD EPYC).", "PBE0 single points without and with spin–orbit coupling, in the DFT code (6 atoms): 3 s on 4 vCPUs (AMD EPYC).", "CCSD(T) in a triple-zeta basis, and MP2 in a quadruple-zeta one, in the DFT code (6 atoms): 5 s on 4 vCPUs (AMD EPYC).", "search for the saddle point, with the learned potential OrbMol-v2 (28 atoms): 1,012 s on 4 vCPUs (AMD EPYC).", "PBE0-D3(BJ) saddle search and vibrations, in the DFT code (28 atoms): 218 s on 16 vCPUs (AMD EPYC).", "CCSD(T) in a triple-zeta basis, and MP2 in a quadruple-zeta one, in the DFT code (28 atoms): 37 s on one H100."]}